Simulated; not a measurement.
{"fragment": "CH3CH2CH2CH3", "formula": "C4H10", "face": "C49-TiSi₂(021)", "about": "Part of a network of reactions for the thermal atomic layer deposition of TiSi2 on itself. The slab was cut from the crystal at rev-vdW-DF2's lattice (a = 3.537, b = 13.585, c = 3.572 Å), and is 8.6 Å thick, with its lowest 56% of atoms held and Si outermost. In rev-vdW-DF2 it had the lowest surface energy, by only 0.1%, of 34 endings of 9 low-index faces that aren't polar, each in its smallest cell, at chemical potentials midway between those of the film's equilibria with its two neighbouring solids. In rev-vdW-DF2's tests of this slab with Cl, CO and an adatom, a finer k-mesh than the energies' moved an energy of adsorption by up to 0.010 eV (0.7%), a wider cell (where the site was the same) by 0.01 eV (0.8%), and more held layers by 0.04 eV (3.3%), where the percentages are of those energies' mean size. By rev-vdW-DF2's static energies this ending would take up more Si even at the film's Si-poor limit, so a lone fragment here binds to a face that would probably be partly covered. The solid TiSi2 of a cycle's reactions is the usual form, against which this one's static energy is -0.015 eV an atom in rev-vdW-DF2. The film is taken to be this form of the crystal, though it may grow in another, or be amorphous.", "method": "Plane-wave PAW DFT. rev-vdW-DF2 made the structures and vibrations, from starts that learned potentials proposed, and r²SCAN+rVV10, optB88-vdW and RPBE are single points on those structures. optB88-vdW is close kin to rev-vdW-DF2, so their agreement shows little, and RPBE has no dispersion, so it binds large fragments too weakly. A star marks what is adsorbed. Each fragment is alone in its cell on a clean face, where a film that grows is crowded and rough. Energies are electronic, with no zero-point energy unless they say so. The slab is Ti30Si60, with its lowest 50 atoms held, in a cell of 1.36 nm² by 25 Å, with a dipole correction. Its k-mesh is 2×2 shifted for structures and 3×3 for energies, which are extrapolated from a Gaussian smearing of 0.2 eV. Each energy had a search for lower electronic states. rev-vdW-DF2's also tested for a magnet, and the other methods have spin only where it found one. Free molecules and solids were relaxed in rev-vdW-DF2 too, in cells and meshes of their own, and each method has one cutoff for them and the slab. Atoms count as bonded within 1.22 times the sum of their covalent radii plus 0.1 Å, and hollows of different stacking aren't told apart. Wavenumbers are with the slab held still, so by the reduced mass the stretch of a bond to one of its atoms is too low, by up to about half where that atom is much the lighter.", "search": "The learned potential PET-MAD relaxed 112 starts, which were made by docking it at random sites. It then tried 64 changes to the lowest. Another learned potential relaxed 144 more starts. DFT relaxed 5 of the proposed structures.", "known_errors": ["Against 9 binding energies of H, O and small molecules on Ru, Rh and Ir, derived from measurements, the mean absolute error was 0.33 eV (29% of the mean size) in rev-vdW-DF2, 0.49 (43%) in r²SCAN+rVV10, 0.33 (29%) in optB88-vdW and 0.29 (25%) in RPBE. In rev-vdW-DF2, all of them were too strong. RPBE's error is mostly that of NH₃ and two alkanes, which it binds too weakly or not at all. In rev-vdW-DF2, 7 differences between them of over 0.2 eV (0.61 on average) were 25% off, and 100% had the right sign. So rev-vdW-DF2 missed our pass mark (0.2 eV and 25%, with differences under 50% off and 85% right in sign). Trends between faces are barely tested. No measured case had a halogen, a precursor or a large ligand, or was on Mo or a compound.", "A random 75 early fragments were searched again, about three times as hard and from another seed. In rev-vdW-DF2 that found a state over 0.1 eV lower (3% of a mean formation energy) in 6 of them, by at most 0.8 eV. The larger ones among them had had about 50 to 65 starts on PET-MAD, where later ones have 112."], "adsorption_energy_eV": {"reaction": "CH3CH2CH2CH3(g) → CH3CH2CH2CH3*", "rev-vdW-DF2": -0.35, "r²SCAN+rVV10": -0.35, "optB88-vdW": -0.45, "RPBE": 0.18, "range": "0.63 eV, 189% of their mean size (0.10 eV without RPBE)", "signs": "differ, but only by RPBE's"}, "formation_energy_eV": {"reaction": "4 CH4(g) → CH3CH2CH2CH3* + 3 H2(g)", "rev-vdW-DF2": 1.6, "r²SCAN+rVV10": 1.86, "optB88-vdW": 1.51, "RPBE": 2.56, "range": "1.05 eV, 56% of their mean size (0.35 eV without RPBE)", "signs": "agree"}, "desorption": {"about": "Whole, by detailed balance with an ideal gas, assuming that every collision sticks with no barrier, on 15 sites a nm². It may react sooner. The adsorbate's atoms vibrate harmonically on a rigid slab, with imaginary modes and those under 50 cm⁻¹ raised to that, which understates the entropy of what is loosely bound.", "°C": [200, 300, 400], "rev-vdW-DF2_zero_point_change_on_adsorbing_eV": 0.01, "free_energy_of_adsorption_at_10_Pa_eV": {"rev-vdW-DF2": [0.76, 0.98, 1.2], "r²SCAN+rVV10": [0.77, 0.99, 1.2], "optB88-vdW": [0.67, 0.89, 1.11]}, "log10_rate_constant_per_s": {"rev-vdW-DF2": [12.1, 12.6, 12.9], "r²SCAN+rVV10": [12.2, 12.7, 13.0], "optB88-vdW": [11.1, 11.8, 12.2], "range": [1.1, 0.9, 0.8]}, "unbound_at_this_structure_or_too_weakly_bound_for_a_rate_in": ["RPBE"]}, "in_rev-vdW-DF2": {"bonded": "no bond to the slab", "bonds_to_the_slab_Å": "none, and the nearest contact is 2.97 Å", "own_bonds_Å": {"C1–C5": 1.53, "C5–C8": 1.53, "C8–C11": 1.53}, "bader_charge_e": -0.06, "bader_charges_e": {"C1": 0.02, "C5": 0.05, "C8": 0.06, "C11": 0.02}, "work_function_eV": {"clean": 4.95, "with_it": 4.88}, "largest_move_of_a_slab_atom_Å": 0.02, "wavenumbers_cm-1": "18 33 36 60 64 88 142 223 256 261 420 703 782 823 930 950 1001 1049 1135 1162 1243 1278 1284 1341 1357 1359 1422 1430 1439 1441 1447 1452 2885 2897 2918 2922 2925 2941 2978 2983 2993 2995", "structure_Å": "C1 0.00 0.00 3.31; H2 -0.37 0.35 4.29; H3 1.02 0.39 3.18; H4 -0.64 0.46 2.53; C5 -0.04 -1.52 3.22; H6 0.36 -1.84 2.24; H7 0.63 -1.97 3.98; C8 -1.45 -2.09 3.39; H9 -1.86 -1.78 4.36; H10 -2.11 -1.64 2.62; C11 -1.50 -3.61 3.27; H12 -1.12 -3.94 2.29; H13 -0.87 -4.09 4.04; H14 -2.52 -4.00 3.38"}, "run_times": ["a search for a fragment's poses with the learned potential PET-MAD (104 atoms): 690 s on 16 vCPUs (Intel Xeon).", "relaxations with a learned potential, and not DFT (104 atoms): 27 s on one shared H100.", "rev-vdW-DF2 relaxation of a slab, 6 runs (90 to 104 atoms): 52 to 569 s each on 16 vCPUs (AMD EPYC, Intel Xeon).", "rev-vdW-DF2 single point on a slab, with a search for lower electronic states, 3 runs (90 to 104 atoms): 31 to 684 s each on 16 vCPUs (AMD EPYC, Intel Xeon).", "r²SCAN+rVV10 single point on a slab, with a search for lower electronic states, 2 runs (90 to 104 atoms): 119 to 450 s each on 16 vCPUs (AMD EPYC, Intel Xeon).", "optB88-vdW single point on a slab, with a search for lower electronic states, 2 runs (90 to 104 atoms): 33 to 58 s each on 16 vCPUs (AMD EPYC).", "RPBE single point on a slab, with a search for lower electronic states, 2 runs (90 to 104 atoms): 44 to 69 s each on 16 vCPUs (AMD EPYC, Intel Xeon).", "rev-vdW-DF2 force constants of an adsorbate by finite differences in the DFT code, 3 runs (104 atoms): 555 to 1,739 s each on 16 vCPUs (Intel Xeon)."]}